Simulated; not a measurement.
{"formula": "Bi4CoFe3O8(AsO4)4", "space_group": "P-1", "property": "band gap", "method": {"name": "HSE06, without phonons or spin–orbit coupling", "program": "dft", "known_error": "In our tests HSE06 left no gap in two magnets that are measured to have one of about 1 eV or more."}, "notes": ["The calculation keeps the crystal's symmetry, so it could miss a gap that needs orbitals or charges to order, or atoms to pair.", "The remaining notes are on the crystal's structure and ground state.", "r²SCAN+U can choose the wrong magnetic order, or give one to a crystal that really has none."], "caution": "Some of these results are doubtful; see the notes after them.", "values": {"band_gap_eV": 0.0, "sizes_of_the_largest_moments_within_atomic_spheres_μB": {"Fe": 4.02, "Co": 2.13, "O": 0.12}}, "structure": {"cell": {"a": 7.508, "b": 7.825, "c": 8.941, "alpha": 107.85, "beta": 94.51, "gamma": 108.81}, "sites": [["Bi", "2i", 0.1823, 0.0023, 0.3817], ["Bi", "2i", 0.3245, 0.4921, 0.6215], ["Co", "1a", 0, 0, 0], ["Fe", "1e", 0.5, 0.5, 0], ["Fe", "2i", 0.2409, 0.7415, 0.987], ["As", "2i", 0.1954, 0.5054, 0.2378], ["As", "2i", 0.3098, 0.013, 0.7765], ["O", "2i", 0.0303, 0.3, 0.1061], ["O", "2i", 0.0883, 0.2056, 0.5505], ["O", "2i", 0.0929, 0.0269, 0.805], ["O", "2i", 0.1639, 0.5459, 0.4269], ["O", "2i", 0.1724, 0.6854, 0.181], ["O", "2i", 0.2155, -0.0016, 0.0845], ["O", "2i", 0.2686, 0.497, 0.8718], ["O", "2i", 0.3241, 0.8082, 0.7966], ["O", "2i", 0.3641, 1.0169, 0.6009], ["O", "2i", 0.4113, 0.4933, 0.2048], ["O", "2i", 0.4182, 0.3115, 0.4356], ["O", "2i", 0.4755, 0.2075, 0.9233]], "relaxed_in": "r²SCAN+U (U = 2.3 eV on Co and 2.5 eV on Fe)", "starting_structure": "a calculated one from the Alexandria database"}, "ground_state": {"method": "r²SCAN+U", "program": "dft", "energy_above_hull_meV_per_atom": 133, "band_gap_eV": 0.0, "band_gap_with_spin_orbit_eV": 0.0, "magnetic_order": "antiferromagnetic", "kind_of_order_is_decided_in_this_method": false}, "notes_on_the_results": {"notes": ["Those differ slightly, which adds to the error of any difference between the runs, and can by itself fail a check.", "HSE06's run for the gap ends with other moments than the ground state's: the net moment per formula unit goes from 0.00 to 0.50 μB.", "The remaining notes are on the crystal's structure and ground state.", "The magnetic order is undecided, since the lowest states are too close to rank with confidence.", "Against the structure on which the magnetic orders were first compared, the lowest one's relaxation shifts atoms by up to 0.13 Å.", "The crystal comes out as a metal with its U, which suits insulators: a U favours moments, and an order of charges or orbitals that would open a gap can be missed."]}, "run_times": {"this_property": ["HSE06 single point with band energies (72 atoms, 6 k-points, bands at 3 k-points, spin-polarised): 3.7 min on 32 vCPUs (AMD EPYC).", "PBEsol+U single point, 4 runs (72 atoms, 4 k-points, spin-polarised): 13 to 16 s each on 16 vCPUs (AMD EPYC), summing to 58 s.", "PBEsol+U search for the lowest filling of the orbitals (72 atoms, 4 k-points, spin-polarised, light settings): 1.8 min on 16 vCPUs (AMD EPYC).", "HSE06 single point with band energies (72 atoms, 6 k-points, bands at 3 k-points, spin-polarised): 35 min on 32 vCPUs (AMD EPYC).", "Together these used 21 vCPU-hours."]}}